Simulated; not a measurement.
{"formula": "TaNb6Ga", "space_group": "Pm-3", "property": "optical response and colour of a metal", "method": {"name": "r²SCAN", "program": "dft", "known_error": "In our tests on 21 metals, its reflectance near 633 nm missed the measured one by 4 percentage points in the median, but by 19 to 28 in copper, TiN and AuAl₂, and in an earlier test by 38 in VN."}, "notes": ["The spectrum is that of independent particles, without local fields or spin–orbit coupling. The free electrons' damping isn't calculated, but taken as 0.1 eV. The transitions between bands are smeared by 0.1 eV, and their lifetimes, which would smooth peaks and dips, are left out.", "A reflectance is a flat surface's at normal incidence, and the colour is that of its mirror reflection in daylight. They and ε are means over polarisations. The film is free-standing and has that mean ε, and the sunlight is AM1.5G. The sphere is far smaller than the wavelength, and a value for a range is a mean over photon energy.", "The lowest plasmon is taken as the first energy at which ε₁ rises through zero with an ε₂ under 2, or under 5 if that zero is sharp. The strongest peak of energy loss can lie far higher. Over 8 eV ε₁ often grazes zero, so the plasmon can be many eV wide, and another zero could have counted. Its energy hasn't been tested against measurement."], "values": {"unscreened_plasma_energy_of_free_electrons_eV": 3.05, "lowest_plasmon_eV": 20.54, "interband_onset_eV": null, "reflectance_percent": {"450 nm": 59, "550 nm": 62, "633 nm": 62, "650 nm": 63}, "permittivity_at_633_nm": {"ε1": -5.1, "ε2": 28}, "interband_ε2": {"0.5 eV": 168, "0.75 eV": 102, "1 eV": 65, "1.25 eV": 49, "1.5 eV": 41, "2 eV": 28, "3 eV": 16, "5 eV": 11}, "plasmonic_quality_−ε1/ε2_at_633_nm": 0.18, "colour_CIELAB": {"L*": 83, "a*": 0, "b*": 3, "C*": 3}, "sunlight_absorbed_by_an_opaque_piece_percent": 33, "daylight_through_a_10_nm_film_percent": 16, "absorption_of_a_small_sphere_in_water_um2_per_um3": {"400 to 700 nm": 12, "700 to 1350 nm": 3.2}, "mean_interband_ε2_from_800_to_2500_nm": 78}, "structure": {"cell": {"a": 5.222}, "sites": [["Ta", "1a", 0, 0, 0], ["Nb", "6f", 0.247, 0, 0.5], ["Ga", "1b", 0.5, 0.5, 0.5]], "relaxed_in": "r²SCAN", "starting_structure": "a calculated one from the Alexandria database"}, "ground_state": {"method": "r²SCAN", "program": "dft", "energy_above_hull_meV_per_atom": 0, "magnetic_order": "none"}, "notes_on_the_results": {"notes": ["The mean ε₁ first rises through zero at 0.18 eV, but with an ε₂ of 327 that is too damped to count as a plasmon. The lowest zero that is sharp, or has little loss, is the plasmon at 20.54 eV.", "The mean ε₂ of the transitions between bands is already over 1 at 0.3 eV, the lowest energy that is looked at, so no onset is given. A clear window, in which it stays under 1 just above the plasmon, is looked for only where the plasmon lies under 5 eV.", "The absorption of a small sphere of it in water has no strong, clear peak between 0.5 and 5 eV, but rises to 48 μm² per μm³ by 5 eV. The sphere's plasmon needs ε₁ near −3.5 and a small ε₂."]}, "run_times": {"this_property": ["r²SCAN single point with independent-particle optics (8 atoms, 432 k-points, 78 empty bands, k·p interpolation between the k-points): 7.7 min on 4 vCPUs (AMD EPYC)."]}}